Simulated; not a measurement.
{"formula": "NbNiGe", "space_group": "Pnma", "property": "surface energy and work function", "of": {"face": "(2 1 0)", "termination": "Ge, with Nb at 0.24 Å beneath it as cut"}, "method": {"name": "r²SCAN on a slab", "program": "dft", "known_error": "In our r²SCAN tests, work functions were 0.2 eV too low on average and up to 0.7 (37 faces of 16 crystals), and five elements' mean surface energies within 21% of measurement; compounds' are untested."}, "notes": ["The slab has no spin, so any moment that Ni would take up at the face is left out.", "The surface stress is rough: in our test on one face of a metal, it went from 0.8 to 1.9 N/m with the mesh and the thickness.", "The cut breaks 17.1 Nb–Ni (2.84 to 2.88 Å), 11.4 Nb–Ge (2.70 to 2.71 Å), 11.4 Ni–Ge (2.33 to 2.39 Å) and 8.5 Nb–Nb (3.16 to 3.32 Å) bonds per nm², for the two new faces together.", "The slab is bare and stoichiometric. A learned potential (PET-OMat) chose its cut and starting positions, from which r²SCAN relaxed it. A reconstruction may have been missed, and no other thickness was tried."], "structure": {"cell": {"a": 6.295, "b": 3.756, "c": 7.173}, "sites": [["Nb", "4c", 0.0168, 0.25, 0.1768], ["Ni", "4c", 0.1592, 0.25, 0.5704], ["Ge", "4c", 0.2826, 0.25, 0.8847]], "relaxed_in": "r²SCAN", "starting_structure": "a calculated one from the Materials Project", "slab": {"atoms": 60, "thickness_A": 12.1, "surface_cell": {"a": 7.17, "b": 9.8, "gamma": 90.0}}}, "values": {"surface_energy_J_per_m2": 1.97, "work_function_eV": 4.58, "tensile_surface_stress_averaged_over_directions_N_per_m": 3.1, "outer_atoms_move_out_from_slab_middle_A": {"Ge": 0.05}}, "ground_state": {"method": "r²SCAN", "program": "dft", "energy_above_hull_meV_per_atom": 0, "magnetic_order": "none"}, "run_times": {"this_property": ["The learned potential PET-OMat, first guess at the structure, which DFT may not use (12 atoms): 9 s on 4 vCPUs (Intel Xeon).", "The learned potential PET-OMat, screening and relaxations of candidate slabs, 3 runs (at most 112 atoms): from 47 s (1 face) to 2.8 min (14 faces) on 16 vCPUs (AMD EPYC), summing to 4.7 min.", "r²SCAN relaxation in a fixed cell, 6 runs (cell with vacuum): from 22 s (24 atoms, 60 k-points, 6 steps) to 1.9 min (60 atoms, 24 k-points, 5 steps) on 16 vCPUs (AMD EPYC), summing to 5.9 min.", "r²SCAN single point, 10 runs: from 21 s (12 atoms, 1,350 k-points) to 1.9 min (48 atoms, 60 k-points, cell with vacuum) on 16 vCPUs (AMD EPYC), summing to 7.9 min.", "Together these used 4.9 vCPU-hours.", "These runs were for 6 cuts of its faces together."]}}